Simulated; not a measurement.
{"formula": "Tl3Bi2InS6", "space_group": "C2/m", "property": "refractive index and optical absorption", "method": {"name": "r²SCAN with spin–orbit coupling, by independent particles, with the shift that would give HSE06's gap without the coupling, and without excitons, local fields or phonons", "program": "dft", "known_error": "In our tests it missed 15 measured gaps of compounds of Tl, Pb or Bi by 0.4 eV on average, mostly too low, and eight refractive indices were 4% too high."}, "notes": ["Each transition is smeared by 0.1 eV, which limits how well an onset is placed.", "The remaining notes are on the crystal's structure and ground state.", "The ground state's two gaps alone don't show whether spin–orbit coupling has inverted the bands.", "Without spin–orbit coupling, the gap in r²SCAN+rVV10 of a compound of Pb, Bi or Po can be far wider than the real one, as it is in PbTe and Bi₂Te₃.", "With spin–orbit coupling a gap in r²SCAN+rVV10 is usually too narrow, unless the bands are inverted, so it needn't be nearer the real one than the gap without."], "caution": "Some of these results are doubtful; see the notes after them.", "values": {"refractive_index_at_long_wavelengths": 3.57, "electronic_permittivity": 12.7, "refractive_index_at_589_nm": 4.18, "refractive_index_at_589_nm_by_polarisation": {"along b": 4.07, "at 22° from a": 4.08, "at 40° from c": 4.4}, "birefringence_at_long_wavelengths": 0.16, "birefringence_at_589_nm": 0.322, "abbe_number": null, "onset_of_direct_absorption_at_1_per_μm_eV": 1.36, "onset_above_band_gap_eV": 0.24, "onset_of_direct_absorption_at_10_per_μm_eV": 1.72, "direct_absorption_at_589_nm_per_μm": 22, "efficiency_of_an_ideal_solar_cell_0.5_μm_thick_by_direct_absorption_percent": 25.9}, "structure": {"cell": {"a": 6.971, "b": 12.025, "c": 7.738, "beta": 107.4}, "sites": [["Tl", "2a", 0, 0, 0], ["Tl", "4g", 0, 0.3295, 0], ["Bi", "4h", 0, 0.1664, 0.5], ["In", "2d", 0, 0.5, 0.5], ["S", "4i", 0.2551, 0, 0.7111], ["S", "8j", 0.2244, 0.3427, 0.7031]], "relaxed_in": "r²SCAN+rVV10", "starting_structure": "a calculated one from the Alexandria database"}, "ground_state": {"method": "r²SCAN+rVV10", "program": "dft", "energy_above_hull_meV_per_atom": 7, "magnetic_order": "none"}, "notes_on_the_results": {"notes": ["Every transition is moved up by 0.24 eV, which without the coupling would make the least direct gap 1.64 eV, as in HSE06. The coupling narrows r²SCAN's least direct gap by 0.36 eV, to 1.03 eV, which the shift makes 1.27 eV. It narrows r²SCAN's band gap by 0.33 eV, and the same change turns the 1.44 eV in HSE06 into 1.11 eV.", "The polarisations' onsets lie close together: their spread, from where one reaches 1 per μm to where all do, is 0.04 eV.", "Up to 8 eV, the mean ε₂, smoothed by 0.1 eV, has a peak of 17 at 3.0 eV.", "Light of 589 nm lies above the direct gap, so the index there is the real part of a complex one, which we haven't tested and which can change fast with the wavelength. The mean index rises by 0.0891 from 656 to 486 nm, for an Abbe number of 35.7, which doesn't count, since the crystal absorbs at or near those wavelengths.", "Sunlight (AM1.5G) offers 44.0 mA/cm² above the band gap of 1.11 eV, of which a film 500 nm thick on a mirror, with no reflection at its front, absorbs 34.7 by direct transitions. With only the radiative loss of a perfect absorber with that gap, a film's efficiency would be 25.9%.", "Without the coupling, by the same functional and shift, absorption would reach 1 per μm at 1.76 eV, which is 0.32 eV above its band gap of 1.44 eV; the spread between polarisations would be 0.17 eV; at 589 nm the absorption would be 5.2 per μm and the index 4.14; a film's efficiency would be 22.1%."]}, "run_times": {"this_property": ["r²SCAN single point, 2 runs (12 atoms): 9 s (32 k-points) and 24 s (135 k-points) on 4 vCPUs (Intel Xeon).", "r²SCAN single point with band energies (12 atoms, 32 k-points, bands at 78 k-points): 7 s on 16 vCPUs (AMD EPYC).", "r²SCAN single point with band energies, 2 runs (12 atoms, 32 k-points): 16 s (bands at 17 k-points) and 25 s (bands at 46 k-points) on 4 vCPUs (Intel Xeon).", "HSE06 single point with band energies (12 atoms, 48 k-points, bands at 4 k-points): 17 s on 16 vCPUs (AMD EPYC).", "r²SCAN+SOC single point with band energies (12 atoms, 32 k-points, with a search for the band edges over many further k-points): 16 s on 16 vCPUs (Intel Xeon).", "r²SCAN+SOC single point with independent-particle optics (12 atoms, 135 k-points, 1,080-point k-mesh for the optics, 232 bands): 14 min on 16 vCPUs (Intel Xeon).", "r²SCAN single point with independent-particle optics (12 atoms, 135 k-points, 1,080-point k-mesh for the optics, 116 bands): 90 s on 16 vCPUs (Intel Xeon).", "r²SCAN single point with independent-particle optics (12 atoms, 63 k-points, 116 bands, k·p interpolation between the k-points): 1.7 min on 4 vCPUs (Intel Xeon).", "Together these used 4.5 vCPU-hours."]}}